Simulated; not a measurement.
{"formula": "C3H7MnNO6", "space_group": "Pna2_1", "property": "band gap and magnetic moments under pressure", "method": {"name": "r²SCAN+U+rVV10 (U = 1.7 eV on Mn), from cells of slightly less and more volume with the shape and atoms relaxed, at 0 K", "program": "dft", "known_error": "In our tests of r²SCAN on nine mostly stiff crystals without moments, the gap's dE/d ln V was on average 1.0 eV from the measured one and its dE/dP 7 meV per GPa, though a soft crystal's error per GPa can be many times that, and those tests say nothing of a magnet's slopes."}, "notes": ["The remaining notes are on the crystal's structure and ground state.", "In our tests on oxides of divalent Mn or Ni, the gap in r²SCAN with a U was mostly too narrow, by up to 1.8 eV.", "r²SCAN+U+rVV10 can choose the wrong magnetic order, or give one to a crystal that really has none."], "caution": "The crystal's structure or ground state is in some doubt; see the notes after the results.", "values": {"gap_slope_with_pressure_meV_per_GPa": -115, "gap_slope_with_log_volume_eV": 3.45, "least_direct_gap_slope_with_log_volume_eV": 3.7, "log_moment_slope_with_log_volume": 0.02, "hydrostatic_bulk_modulus_GPa": 30.1}, "structure": {"cell": {"a": 6.795, "b": 9.337, "c": 10.548}, "sites": [["N", "4a", 0.1566, 0.1316, -0.0017], ["H", "4a", 0.0135, 0.1024, 0.0207], ["H", "4a", 0.0617, 0.2342, 0.3688], ["H", "4a", 0.1407, 0.7668, 0.0652], ["H", "4a", 0.163, 0.1691, 0.9069], ["H", "4a", 0.2077, 0.2064, 0.0611], ["H", "4a", 0.1962, 0.9759, 0.344], ["H", "4a", 0.2463, 0.0433, 0.0061], ["Mn", "4a", 0.1054, 0.4963, 0.2091], ["C", "4a", 0.0506, 0.7908, 0.796], ["C", "4a", 0.196, 0.4658, 0.9219], ["C", "4a", 0.2475, 0.2887, 0.6391], ["O", "4a", 0.0175, 0.462, 0.8956], ["O", "4a", 0.0665, 0.7045, 0.7046], ["O", "4a", 0.1505, 0.9018, 0.813], ["O", "4a", 0.1498, 0.4017, 0.6255], ["O", "4a", 0.2306, 0.1989, 0.7271], ["O", "4a", 0.2339, 0.9573, 0.533]], "relaxed_in": "r²SCAN+U+rVV10 (U = 1.7 eV on Mn)", "starting_structure": "a measured one from the Crystallography Open Database"}, "ground_state": {"method": "r²SCAN+U+rVV10", "program": "dft", "energy_above_hull_meV_per_atom": 102, "band_gap_eV": 3.69, "magnetic_order": "antiferromagnetic", "kind_of_order_is_decided_in_this_method": false}, "notes_on_the_results": {"notes": ["With 2% less and more volume (steps of 0.02 in ln V), and the shape and atoms relaxed, in the same magnetic order, the pressure changes by +0.63 and −0.57 GPa, which is a bulk modulus of 30.1 GPa. Each 1% of volume changes a by 0.31%, b by 0.28% and c by 0.41%.", "The r²SCAN+U+rVV10 gap changes by −72 meV when squeezed and by +66 meV when stretched, so dE/d ln V is 3.45 eV and dE/dP is −114.7 meV per GPa.", "The least direct gap changes by −74 meV when squeezed and by +74 meV when stretched, so its dE/d ln V is 3.70 eV and its dE/dP is −123.1 meV per GPa.", "The integral of the spin density's size, which is 0.28 μB per atom, changes by −0.04% when squeezed and by +0.03% when stretched, so d ln m/d ln V is 0.02.", "The remaining notes are on the crystal's structure and ground state.", "The magnetic order is undecided, since the lowest states are too close to rank with confidence.", "The gap depends on the order: in r²SCAN+U+rVV10 and on the same k-points, another state, with a net moment of 2.5 μB per formula unit, has a gap that is 0.11 eV narrower."]}, "run_times": {"this_property": ["r²SCAN+U+rVV10 relaxation in a fixed cell, 8 runs (72 atoms, 60 k-points, spin-polarised): from 98 s (4 steps) to 8.0 min (7 steps) on 16 vCPUs, summing to 35 min.", "r²SCAN+U+rVV10 single point with band energies, 3 runs (72 atoms, 60 k-points, spin-polarised): from 72 s (bands at 39 k-points) to 6.5 min (bands at 86 k-points) on 16 vCPUs, summing to 10 min.", "Together these used 12 vCPU-hours."]}}